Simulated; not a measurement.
{"formula": "MgCN2", "space_group": "P6_3/mmc", "property": "lattice thermal conductivity", "of": {"temperature_K": 600}, "method": {"name": "the phonons' Boltzmann equation with three-phonon, four-phonon and isotope scattering, and wave-like tunnelling between branches, on forces from r²SCAN", "program": "The DFT code, and phono3py 4.13, with our own scripts for the force constants, the four-phonon rates and the isotopes' scattering", "known_error": "In our test of r²SCAN near 300 K on 7 crystals with such strongly damped phonons, it was typically a factor of 1.4 from the measured value, and mostly too low. Our first tests had four-phonon rates from the quartic constants alone. With this record's method, on r²SCAN's or r²SCAN+rVV10's forces from the DFT code, 68 crystals' conductivities near 300 K lay a median of 12% above their measured values, and missed them by a factor of 1.3 on average. Most of those have no molecular ion."}, "notes": ["The crystal is taken as perfectly ordered, and any mixing of its elements on one kind of site, as in a solid solution, would usually lower the conductivity, and greatly if their masses differ widely.", "The conductivity is a mean over directions, for the perfect lattice as it is at 0 K, whether or not that survives to this temperature.", "The force constants were fitted to the forces in 78 randomly displaced supercells, with Born charges found by perturbation theory with r²SCAN.", "The strongest bonds set the cubic forces' share, which says little of a loosely held atom.", "The carriers' medians are weighted by the heat that each mode carries, and that of the free path needn't be the product of the other two. These medians follow whichever modes still carry the heat, so more scattering can raise them.", "Branches are counted from the lowest at each wavevector.", "The phonons' mesh has 1,445 wavevectors, and a listed mode's share of the heat is that of all its equivalent wavevectors together. The modes nearest Γ also stand for the longer waves that the mesh misses, so their shares, and those of the lowest frequencies, depend on the mesh. The four-phonon rates are sampled at random, so the lifetime and share of a mode that is scattered mostly that way can be far off.", "Tunnelling between branches is in the conductivity, and is left out of the shares of the heat and of the medians.", "The grains' walls are taken to scatter every phonon.", "Wavevectors q are in the reciprocal axes of the conventional cell.", "The remaining notes are on the crystal's structure and ground state.", "The gap in r²SCAN is typically 20 to 30% too narrow, by our tests."], "caution": "Some of these results are doubtful; see the notes after them.", "structure": {"cell": {"a": 3.263, "c": 9.421}, "sites": [["Mg", "2a", 0, 0, 0], ["C", "2c", "1/3", "2/3", 0.25], ["N", "4f", "1/3", "2/3", 0.1202]], "relaxed_in": "r²SCAN", "starting_structure": "a calculated one from the Alexandria database"}, "values": {"conductivity_W_per_m_K": 12, "conductivity_by_axis_W_per_m_K": {"a": 12, "b": 12, "c": 12}, "isotopically_pure_conductivity_W_per_m_K": 12, "conductivity_in_100_nm_grains_W_per_m_K": 10, "frequency_below_which_heat_is_carried_in_100_nm_grains_cm-1": {"50%": 171, "90%": 308}, "percent_of_heat_by_the_lowest_three_branches_in_100_nm_grains": 50, "lattice_thermal_diffusivity_mm2_per_s": 3.8, "isochoric_heat_capacity_MJ_per_m3_K": 3.14, "heat_carriers": {"median_free_path_nm": 11, "median_speed_km_per_s": 4.7, "median_lifetime_ps": 1.9, "percent_of_heat_capacity_that_carries_half_the_heat": 4.1}, "frequency_below_which_heat_is_carried_cm-1": {"50%": 160, "90%": 294}, "percent_of_heat_by_frequency_cm-1": {"0 to 50": 6, "50 to 100": 23, "100 to 150": 19, "150 to 200": 21, "200 to 250": 14, "250 to 300": 8, "300 to 350": 4, "350 to 400": 2, "over 400": 4}, "percent_of_heat_by_branch": {"1": 20, "2": 15, "3": 17, "4": 15, "5": 16, "6": 2, "7 to 24": 16}, "modes_that_carry_the_most_heat": [{"branch": 2, "at": "q = (2/17, 1/17, 1/5)", "equivalent_wavevectors": 24, "frequency_cm-1": 93, "speed_km_per_s": 8.1, "lifetime_ps": 5.4, "percent_of_heat": 2.9}, {"branch": 5, "at": "q = (1/17, 0, 1/5)", "equivalent_wavevectors": 12, "frequency_cm-1": 93, "speed_km_per_s": 12, "lifetime_ps": 2.6, "percent_of_heat": 2.0}, {"branch": 1, "at": "q = (1/17, 0, 0)", "equivalent_wavevectors": 6, "frequency_cm-1": 15, "speed_km_per_s": 2.5, "lifetime_ps": 100, "percent_of_heat": 2.0}, {"branch": 3, "at": "q = (1/17, 0, 1/5)", "equivalent_wavevectors": 12, "frequency_cm-1": 53, "speed_km_per_s": 6.9, "lifetime_ps": 6.6, "percent_of_heat": 1.8}, {"branch": 4, "at": "q = (1/17, 0, 0)", "equivalent_wavevectors": 6, "frequency_cm-1": 55, "speed_km_per_s": 7.8, "lifetime_ps": 7.5, "percent_of_heat": 1.4}, {"branch": 1, "at": "q = (3/17, 1/17, 1/5)", "equivalent_wavevectors": 24, "frequency_cm-1": 107, "speed_km_per_s": 7.1, "lifetime_ps": 3.3, "percent_of_heat": 1.4}, {"branch": 3, "at": "q = (2/17, 0, 1/5)", "equivalent_wavevectors": 12, "frequency_cm-1": 85, "speed_km_per_s": 7.6, "lifetime_ps": 5.1, "percent_of_heat": 1.3}, {"branch": 2, "at": "q = (3/17, 0, 1/5)", "equivalent_wavevectors": 12, "frequency_cm-1": 98, "speed_km_per_s": 8.1, "lifetime_ps": 4.7, "percent_of_heat": 1.2}], "heat_capacity_weighted_anharmonic_linewidth_percent_of_frequency": 4.5, "that_linewidth_without_four_phonon_scattering_percent": 1.3, "cubic_forces_at_classical_thermal_displacements_percent_of_harmonic": 21, "four_phonon_percent_of_heat_carrying_phonons_scattering": 24, "tunnelling_percent_of_conductivity": 6}, "ground_state": {"method": "r²SCAN", "program": "dft", "energy_above_hull_meV_per_atom": 0, "magnetic_order": "none"}, "notes_on_the_results": {"notes": ["The isotopes' scattering is by Tamura's formula, with each atom's density of modes from our own sum over 41,666 wavevectors, in place of phono3py's widths.", "The four-phonon rates are our own sum of the golden rule. Beside the quartic constants, their amplitude has the cubic ones in second order, which cancel much of the quartic term where stiff bonds swing. Here four-phonon scattering still gives much of the mean linewidth. Small errors in the fitted constants can spoil that cancellation, so the linewidth may be too high, and the conductivity too low.", "Resonances, which the three-phonon rates already count, are subtracted from the four-phonon ones, and a rate that then falls below zero is set to zero.", "The conductivity would be 53% higher without four-phonon scattering, and 6% lower in the relaxation-time approximation. The rise without four-phonon scattering is more than those collisions' share suggests, partly since it rests on modes with little other scattering, which are sampled coarsely.", "Our own correction for the longest sound waves, which phono3py's mesh samples poorly, gives 4% of the conductivity.", "Tunnelling isn't calculated again for the mean values without four-phonon scattering, with one isotope of each element and in grains, but is held at 0.70 W/(m K).", "By the fitted force constants, the lowest optical mode at Γ is 41 cm⁻¹, moving the atoms mostly perpendicular to c, with 57% of its kinetic energy on N and 43% on Mg; and the lowest mode of the waves that double the cell, at A, is 26 cm⁻¹, moving the atoms mostly perpendicular to c, with 50% of its kinetic energy on N, 40% on Mg and 10% on C. Under 40 cm⁻¹ the fit can be off by tens of cm⁻¹, and can hide a weak instability.", "At 600 K its phonons are strongly damped. Heat then also shifts their frequencies, which is left out, and can change the value by a third or more.", "In its harmonic spectrum, by frozen waves, a mode at Γ or on the zone's boundary is too soft, beside the calculation's noise, to be sure of its frequency or that it's real."]}, "run_times": {"this_property": ["Drawing of randomly displaced supercells: 1 s on 4 vCPUs (AMD EPYC).", "r²SCAN single point, 80 runs: from 8 s (32 atoms, 2×2×2 k-mesh) to 19 s (40 atoms, 12 k-points) on 4 vCPUs (AMD EPYC), summing to 17 min.", "r²SCAN single point, 2 runs (40 atoms, 24 k-points): 8 to 9 s each on 16 vCPUs (AMD EPYC).", "r²SCAN DFPT permittivity and Born charges with their ground state (8 atoms, 147 k-points, further k-points of its own for the field's response): 14 s on 4 vCPUs (AMD EPYC).", "phono3py and our own script, phonon Boltzmann transport with three-phonon scattering and randomly sampled four-phonon processes, after a fit of force constants to given forces (8 atoms, 1,445 three-phonon q-points): 37 min on 16 vCPUs (AMD EPYC).", "Together these used 11 vCPU-hours."]}}